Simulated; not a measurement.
{"formula": "Ca2Rh2Sb", "space_group": "C2/c", "property": "relaxed structure and formation energy", "method": {"name": "r²SCAN", "program": "dft", "known_error": "On compounds other than oxides and halides in our tests, it missed measured formation enthalpies by 0.06 eV per atom and volumes by 1.6% on average. Its competing phases and elements may have used one too. Put on one zero, their energies agreed within 0.13 meV per atom in nine of ten, but about one magnetic run in fifty ended in another state."}, "notes": ["A learned potential took the relaxation's first steps, and DFT finished it. No distortion of lower symmetry was looked for, except any that an order of spins or orbitals brings, so the crystal may be unstable against one.", "The values with spin–orbit coupling rest on a further run, with no atom moved. All the others leave it out.", "The hull is built from a list of measured and predicted phases of these elements, in the same method. Most of those were relaxed by a learned potential and then loosely by DFT, which in a few left the potential's cell as it was.", "In our tests the cohesive energies of 22 transition metals missed by 0.4 eV per atom on average, and a compound carries its elements' errors in proportion.", "The states at the Fermi level are averaged over about 0.1 eV.", "The formation energy is relative to fcc Ca, fcc Rh and rhombohedral Sb.", "Our list of phases has no other structure of this formula, so none was compared."], "structure": {"cell": {"a": 9.945, "b": 5.697, "c": 7.935, "beta": 102.92}, "sites": [["Ca", "8f", 0.1478, 0.1426, 0.148], ["Rh", "8f", 0.1341, 0.3611, 0.5007], ["Sb", "4e", 0, 0.6284, 0.25]], "relaxed_in": "r²SCAN", "before_relaxation": {"source": "a calculated one from the Open Quantum Materials Database", "space_group": "C2/c", "cell": {"a": 10.02, "b": 5.717, "c": 7.97, "beta": 103.01}, "sites": [["Ca", "8f", 0.1482, 0.1418, 0.1488], ["Rh", "8f", 0.1339, 0.3616, 0.5012], ["Sb", "4e", 0, 0.6297, 0.25]]}}, "values": {"formation_energy_eV_per_atom": -0.766, "energy_above_hull_meV_per_atom": 48, "cohesive_energy_eV_per_atom": 4.28, "band_gap_eV": 0.0, "states_at_fermi_level_per_eV_per_atom": 0.25, "unenhanced_sommerfeld_coefficient_mJ_per_K2_per_mol_of_atoms": 0.59, "density_g_per_cm3": 6.18, "volume_Å3_per_atom": 21.91, "magnetic_order": "none", "formation_energy_with_spin_orbit_eV_per_atom": -0.761, "band_gap_with_spin_orbit_eV": 0.0, "states_at_fermi_level_with_spin_orbit_per_eV_per_atom": 0.26, "dimensions_of_bonding": 3, "is_polar": false, "nearest_neighbours_Å": {"Rh–Sb": 2.62, "Ca–Rh": 3.05}, "neighbours": {"Ca": "6 Rh (2 at 3.05, 2 at 3.09 and 2 at 3.13 Å), 4 Sb at 3.32 to 3.45 Å and 5 Ca (1 at 3.64, 3 at 3.66 and 1 at 3.70 Å)", "Rh": "2 Sb at 2.62 Å, 2 Rh at 2.63 and 3.10 Å and 6 Ca (2 at 3.05, 2 at 3.09 and 2 at 3.13 Å)", "Sb": "4 Rh at 2.62 Å and 8 Ca at 3.32 to 3.45 Å [distorted icosahedron]"}, "lowest_mixture_of_other_formulas": [{"formula": "Ca3Rh2Sb2", "space_group": "Pbcm", "share_of_atoms": 0.7, "formation_energy_eV_per_atom": -0.971, "structure_is_from": "Alexandria"}, {"formula": "CaRh2", "space_group": "P6_3/mmc", "share_of_atoms": 0.3, "formation_energy_eV_per_atom": -0.448, "structure_is_by_analogy": true}], "energy_above_that_mixture_meV_per_atom": 48}, "notes_on_the_results": {"notes": ["The relaxed crystal is itself among the listed phases, one from OQMD.", "No lower state came from starting with parallel spins.", "It has no gap, as the valence and conduction bands overlap, by at least 0.46 eV.", "With spin–orbit coupling it has no gap, as the valence and conduction bands overlap by at least 0.45 eV. Without it there is none, as they overlap by at least 0.46 eV. The two overlaps come from different k-points, so a change in them needn't all be the coupling's."]}, "run_times": {"relaxation_and_ground_state": ["The learned potential PET-MAD, first guess at the structure, which DFT may not use (10 atoms): 11 s on 4 vCPUs (Intel Xeon).", "r²SCAN single point, 5 runs (10 atoms): from 15 s (144 k-points, spin-polarised, light settings) to 32 s (400 k-points) on 4 vCPUs, summing to 1.8 min.", "r²SCAN relaxation (10 atoms, 192 k-points, 6 steps): 29 s on 4 vCPUs (AMD EPYC 9R45).", "r²SCAN single point with band energies, 3 runs (10 atoms, 200 k-points): from 14 s (bands at 26 k-points) to 36 s (bands at 297 k-points) on 4 vCPUs, summing to 65 s.", "r²SCAN single point with density of states (10 atoms, 90 k-points, 720-point k-mesh for the density of states): 19 s on 4 vCPUs (AMD EPYC 9R45).", "r²SCAN+SOC single point with density of states (10 atoms, 90 k-points, 720-point k-mesh for the density of states): 4 s on one H100 GPU.", "r²SCAN+SOC single point with band energies (10 atoms, 90 k-points, bands at 12 k-points): 29 s on 4 vCPUs (AMD EPYC 9R45).", "Together these used 17 vCPU-minutes and 4 s of an H100."]}}